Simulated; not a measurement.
{"guest": "C", "face": "NiAl(100)", "about": "C in place of Ni, from the face inwards. That bears on whether it gathers at the face of a growing film of NiAl, or is buried in it. The face was cut from the crystal with a = 2.88 Å, with Al outermost.", "method": "Plane-wave PAW DFT in VASP 6.6.1, with its usual datasets at 450 eV. rev-vdW-DF2 made the structures, from the proposals of the learned potential PET-MAD. RPBE, BEEF-vdW and r²SCAN+rVV10 are single points on those, with all lengths scaled to each one's own lattice. The face is an ideal one, in a small cell with no other defect, and energies are electronic unless they say otherwise. The slab is Al40Ni32, 11.5 Å thick with its lowest 24 atoms held, in a cell of 0.66 nm² by 25 Å. Its k-mesh is 3×3 for structures and 4×4 shifted for energies, which are extrapolated from a Gaussian smearing of 0.2 eV, and have a dipole correction. The slab's runs have no spin, and each state was tested for a magnet from one start in rev-vdW-DF2. Against rev-vdW-DF2's, lengths are +1.3% in RPBE, +0.7% in BEEF-vdW, -0.7% in r²SCAN+rVV10. The guest is counted from CH4 less 2 H2, in the gas, and the atom that it replaces from ferromagnetic solid Ni, which needn't be in equilibrium with this compound.", "search": "One Ni atom was replaced in each of 2 of its planes. At each site, PET-MAD relaxed 32 starts up to 1.5 Å off the site, and DFT the lowest one or two that stayed within 2.4 Å of it and left the other atoms on theirs. Any structure in which whole planes of the film had slid was set aside, even if lower, since these values are for the unfaulted film. The guest may be lower between the atoms, on top of the face, or where a neighbour has filled the site, none of which is sought here, and nor is any barrier.", "known_errors": ["Our check against measurements, mostly quoted ones, had only lone atoms in pure metals, with no halogen and only two on a lattice site. It added the interstitials' zero-point energies. For the deepest H's energy against the enthalpy of solution in the bulk, in 14 cases (H), rev-vdW-DF2 was off by a mean 0.11 eV (24% of their mean size), and by 21% in the changes between them, which met our mark. The first figure is 42% in RPBE, 52% in BEEF-vdW and 23% in r²SCAN+rVV10. For the face's state against the deepest, beside the enthalpy of segregation, in 15 cases (C, S, Si and H), rev-vdW-DF2 was off by a mean 0.29 eV (23% of their mean size), and by 56% in the changes between them, which missed our mark. The first figure is 25% in RPBE, 25% in BEEF-vdW and 30% in r²SCAN+rVV10. Those on a lattice site were off by 0.70 eV (50%) and 0.75 eV (79%), against measurements that we had marked beforehand as weak.", "In random samples, the differences between a case's states and tops moved by a mean 0.01 eV (1% of their mean size) and at most 0.10 eV, in 174 cases, with two more k-points each way in rev-vdW-DF2. Lone atoms' formation energies then moved by a mean 0.01 eV (1% of their mean size) and at most 0.14 eV, in 171 cases. The Bader charges' grid wasn't tested.", "Our DFT code, a second code with its own datasets, differed on the energies between states and tops by a mean 0.02 eV (1% of their mean size) and at most 0.14 eV, in 122 cases, and in r²SCAN+rVV10 by a mean 0.02 eV (1% of their mean size) and at most 0.15 eV, in 122 cases. It didn't repeat the formation energies.", "On lattice sites, a larger slab moved those differences in rev-vdW-DF2 by a mean 0.11 eV (13% of their mean size) and at most 0.53 eV, in 18 cases, and the formation energies by a mean 0.09 eV (5% of their mean size) and at most 0.59 eV, in 20 cases.", "Between the atoms, a larger slab moved those differences in rev-vdW-DF2 by a mean 0.08 eV (4% of their mean size) and at most 0.37 eV, in 9 cases, and the formation energies by a mean 0.05 eV (4% of their mean size) and at most 0.20 eV, in 9 cases.", "With three times the starts, on the same potential, 1 of 119 states and 1 of 15 tops were new or over 0.05 eV lower."], "sites": [{"site_under_the_outermost_atoms_Å": 1.4, "the_guest_lies": "beside or over the vacancy, rather than in it", "formation_energy_eV": {"rev-vdW-DF2": 1.99, "RPBE": 2.33, "BEEF-vdW": 2.16, "r²SCAN+rVV10": 2.02, "range": "0.34 eV, 16% of their mean size", "signs": "agree"}, "energy_over_that_at_4.3_Å_eV": {"rev-vdW-DF2": -2.46, "RPBE": -2.54, "BEEF-vdW": -2.56, "r²SCAN+rVV10": -2.96, "range": "0.50 eV, 19% of their mean size", "signs": "agree"}, "in_rev-vdW-DF2": {"move_off_the_site_Å": 1.96, "height_over_the_clean_face's_outermost_atoms_Å": 0.6, "nearest_neighbours_Å": {"Al": [2.0, 2.0, 2.0, 2.0]}, "bader_charge_e": -2.75, "largest_move_of_a_film_atom_Å": 0.24, "it_and_its_neighbours_Å": "C 0.00 0.00 0.60; Al 1.88 0.00 -0.07; Al 0.00 1.88 -0.07; Al -1.88 0.00 -0.07; Al 0.00 -1.88 -0.07"}}, {"site_under_the_outermost_atoms_Å": 4.3, "the_guest_lies": "beside or over the vacancy, rather than in it", "formation_energy_eV": {"rev-vdW-DF2": 4.45, "RPBE": 4.87, "BEEF-vdW": 4.72, "r²SCAN+rVV10": 4.99, "range": "0.54 eV, 11% of their mean size", "signs": "agree"}, "in_rev-vdW-DF2": {"move_off_the_site_Å": 1.46, "height_over_the_clean_face's_outermost_atoms_Å": -2.84, "nearest_neighbours_Å": {"Ni": [1.98], "Al": [2.0, 2.0, 2.0, 2.0]}, "bader_charge_e": -2.37, "largest_move_of_a_film_atom_Å": 0.51, "it_and_its_neighbours_Å": "C 0.00 0.00 -2.84; Ni -0.01 0.01 -0.86; Al 0.00 -2.00 -2.87; Al 0.00 2.00 -2.87; Al 2.00 0.00 -2.87; Al -2.00 0.00 -2.87"}}], "doubts": ["Some of these results are doubtful; see the notes after them."], "notes_on_the_results": {"doubts": ["The clean slab may be a magnet, as its test with spin gave no usable energy.", "The state at 4.3 Å may be a magnet, as its test with spin gave no usable energy."]}, "run_times": ["rev-vdW-DF2 single points on a crystal at several volumes in VASP, 2 runs (1 to 2 atoms): 356 to 381 s each on 16 vCPUs (AMD EPYC).", "RPBE single points on a crystal at several volumes in VASP, 2 runs (1 to 2 atoms): 28 to 41 s each on 16 vCPUs (AMD EPYC).", "BEEF-vdW single points on a crystal at several volumes in VASP, 2 runs (1 to 2 atoms): 380 to 385 s each on 16 vCPUs (AMD EPYC).", "r²SCAN+rVV10 single points on a crystal at several volumes in VASP, 2 runs (1 to 2 atoms): 86 to 106 s each on 16 vCPUs (AMD EPYC).", "a search with the learned potential PET-MAD, 3 runs (72 atoms): 48 to 110 s each on 16 vCPUs (AMD EPYC, Intel Xeon).", "rev-vdW-DF2 relaxation of a slab in VASP, with the learned potential PET-MAD choosing the steps, 5 runs (72 atoms): 341 to 618 s each on 16 vCPUs (Intel Xeon).", "rev-vdW-DF2 single point on a slab in VASP, with Bader's charges by critic2, 4 runs (72 atoms): 500 to 689 s each on 16 vCPUs (AMD EPYC, Intel Xeon).", "RPBE, BEEF-vdW and r²SCAN+rVV10 single points on a slab in VASP, 3 runs (72 atoms): 2,121 to 3,450 s each on 16 vCPUs (AMD EPYC, Intel Xeon).", "rev-vdW-DF2 test for spin in VASP, 3 runs (72 atoms): 1,099 to 5,213 s each on 16 vCPUs (AMD EPYC, Intel Xeon).", "rev-vdW-DF2 relaxation of a molecule, and its single points in four functionals, in VASP, 2 runs (2 to 5 atoms): 132 to 153 s each on 16 vCPUs (AMD EPYC)."]}